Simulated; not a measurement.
{"material": "amorphous SiO₂/largely crystalline HfO₂ with an oxide layer of 75% Al and 25% Hg", "family": "dipole layers between amorphous silica and largely crystalline hafnia", "design": {"dopant": "Al", "codopant": "Hg", "share": 25}, "added_cations_1e14_per_cm2": {"Al": 5.44, "Hg": 1.81}, "method": "Learned potentials made this structure. NEP89 quenched the two films, and PET-MAD relaxed them, and then, with every mass set to 25 u, melted the middle of the stack at 5000 K, held it at 3200 K for 4.5 ps, cooled it to 1400 K in 9 ps and then to 100 K, and relaxed it. r²SCAN at 500 eV (PAW, Γ point, dipole correction) then relaxed it for up to 12 steps, towards 0.12 eV/Å. Atoms tagged 0 stayed where the potentials put them, and those tagged 2 moved as one body. The undoped stacks' and crystalline oxides' values were calculated beforehand in the DFT code, with the same PAW files. A threshold shift is the vacuum step of a blank, which is the same stack with a layer of HfO₂, less this stack's.", "check_against_measurements": "This method missed its check: for six elements, differences between mean shifts were 0.32 V off, where 0.25 was allowed and predicting no change gives 0.44. That supports a large change's direction, and not its size. The other quantities are unchecked. Measured with Al alone, in other stacks: +40 mV for each 10¹⁴/cm² (Suarez-Segovia et al., IEEE Electron Device Letters), and +0.12 V for 0.56 nm of its oxide (Zheng et al., IEEE Transactions on Electron Devices, 2022). No measured shift was compared for Hg.", "limits": "There is no silicon channel, gate metal or fixed charge, and the layer was put at the interface by hand. The potentials have no explicit long-range electrostatics. PET-MAD's energies favour large dipoles more than r²SCAN's do, so it probably exaggerates differences between layers. The slab's free faces can set its gap. The melt's height is fixed by an assumed volume for each oxide, which the added thickness mostly repeats.", "note": "This is one small glass. Its step scatters from glass to glass by 0.6 to 1.2 V, depending on the layer, so only the mean of many is a prediction. A state's shares are as the DFT code divides it among the atoms, and another division would give other shares.", "zero_of_the_shifts": "The blank only adds HfO₂ to HfO₂, which should shift nothing, yet its vacuum step lies 0.26 ± 0.05 V from that of the stack with no layer, for an unknown cause. So the zero of these shifts is unsure by about that much, and those from the blank were mostly more negative than the measured ones.", "threshold_shift_of_all_cells_V": {"mean": -0.363, "standard_error": 0.088, "cells": 101, "mean_from_the_stack_with_no_layer": -0.082}, "r2SCAN": {"vacuum_step_hafnia_less_silica_eV": -0.52, "slab_gap_eV": 3.138, "highest_filled_state_shares": {"O": 0.93, "Si": 0.0, "Hf": 0.04, "Al": 0.0, "Hg": 0.02}, "lowest_empty_state_shares": {"O": 0.51, "Si": 0.06, "Hf": 0.01, "Al": 0.02, "Hg": 0.41}, "threshold_shift_V": -1.175, "largest_force_left_eV_per_angstrom": 0.094, "dopants": {"Al": {"effective_coordination_number": 4.06, "oxygen_bond_angstrom": 1.783, "share_of_its_oxygens_on_Si": 0.35, "share_of_its_oxygens_on_Hf": 0.7}, "Hg": {"effective_coordination_number": 1.98, "oxygen_bond_angstrom": 1.974, "share_of_its_oxygens_on_Si": 0.75, "share_of_its_oxygens_on_Hf": 0.25}}, "Si_O_Si_bridges": 40, "oxygens_on_one_Si": 15, "O_O_bonds": 0}, "structure_from_the_learned_potentials": {"cell_angstrom": [10.5, 10.5, 29.0], "elements": "O O O O O Si Si O O O O O O O Si O O Si O O O Si Si Si Si O O Si O O O Si O Si O O O O O O O Si O O O Si O Si O O Si Si O O Si O Si O O Si Si O O O Si O Si O O Si O Si O O O O Hf Hf O Hf Hf O O O O O O O O Hf O O Hf Hf O Hf O Hf Hf O O O Hf O Hf Hf O Hf O Hf O O O O Hf O Hf Hf O Hf O Hf O Hf O O O O O O O O O O O O O O O Hf Hf Hf O O O O O O Al O O Al Al O O Al Hg O Al Al Hg O O", "tags": "0001000011000001111000010111010011111001001001101011111011010011100111102112122122111112222121222111112112221121221212221112111222121122212121121111111111111111111", "positions_angstrom": [[8.595, 2.858, 5.453], [7.49, 2.323, 7.763], [4.572, 2.184, 8.047], [4.33, 4.152, 12.492], [8.938, 7.068, 8.704], [7.246, 3.088, 6.354], [4.482, 1.883, 6.458], [7.182, 4.684, 6.636], [1.62, 10.19, 15.118], [6.024, 0.458, 9.43], [0.291, 10.341, 8.117], [3.583, 8.041, 6.001], [9.866, 8.601, 6.411], [5.073, 6.066, 6.565], [10.054, 2.414, 6.055], [8.165, 3.779, 12.255], [2.181, 6.555, 12.644], [5.49, 1.995, 9.452], [4.335, 2.081, 10.713], [5.875, 2.416, 5.774], [7.478, 7.368, 6.603], [3.532, 6.531, 6.605], [8.811, 2.454, 8.685], [7.106, 4.295, 15.835], [6.568, 6.095, 7.139], [8.853, 3.745, 9.633], [2.189, 8.101, 10.473], [3.063, 1.104, 11.676], [2.935, 6.519, 8.125], [3.434, 4.61, 10.068], [10.207, 0.818, 5.717], [3.209, 9.513, 6.588], [2.295, 2.577, 11.702], [9.812, 8.807, 11.959], [9.757, 0.839, 14.688], [0.249, 9.703, 12.898], [8.979, 1.143, 9.591], [2.65, 5.409, 5.791], [6.499, 6.269, 8.76], [6.426, 3.223, 10.1], [4.184, 0.282, 6.213], [2.167, 3.931, 6.332], [1.206, 5.778, 10.086], [8.343, 9.506, 8.23], [10.048, 2.59, 7.665], [7.608, 6.937, 9.709], [2.592, 0.152, 10.458], [9.527, 10.202, 9.127], [7.75, 5.768, 10.809], [0.786, 3.398, 5.629], [3.564, 3.528, 11.256], [0.145, 9.999, 14.526], [9.851, 9.424, 10.472], [4.604, 8.932, 10.343], [1.37, 6.932, 11.223], [2.064, 4.099, 7.966], [3.117, 9.253, 9.809], [3.864, 2.448, 14.93], [1.741, 9.798, 5.993], [7.734, 4.112, 10.757], [8.673, 8.107, 7.435], [3.147, 9.31, 8.191], [10.418, 7.313, 11.746], [7.116, 8.237, 14.857], [7.424, 7.525, 13.438], [3.262, 2.797, 5.927], [2.335, 5.307, 9.037], [7.086, 8.405, 10.175], [6.257, 10.402, 11.856], [6.067, 9.653, 10.486], [8.348, 8.553, 12.56], [0.245, 10.005, 6.527], [3.811, 2.778, 23.481], [4.85, 2.851, 19.904], [9.856, 4.702, 17.81], [1.37, 2.777, 23.541], [8.982, 0.991, 19.449], [2.519, 4.527, 23.115], [9.019, 8.026, 21.527], [8.874, 1.866, 16.1], [10.43, 6.276, 22.017], [9.06, 9.782, 23.477], [4.86, 6.271, 19.904], [2.281, 6.314, 19.311], [1.362, 6.361, 15.984], [5.336, 8.496, 18.603], [4.76, 10.023, 16.121], [9.059, 2.781, 23.479], [6.618, 2.779, 23.534], [2.518, 1.027, 23.114], [6.299, 1.029, 21.716], [7.455, 8.218, 17.452], [7.765, 4.528, 23.108], [3.617, 4.552, 19.351], [1.369, 9.775, 23.54], [10.432, 2.778, 22.011], [9.022, 1.035, 21.523], [3.343, 0.636, 15.363], [3.609, 1.184, 19.2], [7.567, 9.851, 19.566], [2.318, 4.405, 17.501], [8.322, 0.638, 17.606], [2.518, 8.025, 23.117], [5.466, 1.14, 18.277], [0.612, 6.134, 18.088], [5.18, 6.279, 22.007], [6.294, 4.529, 21.717], [7.766, 8.028, 23.109], [0.211, 4.842, 13.659], [6.401, 10.091, 17.316], [3.771, 1.029, 21.529], [9.872, 7.652, 17.712], [6.618, 6.279, 23.532], [3.812, 9.781, 23.486], [8.721, 8.226, 19.392], [3.77, 8.033, 21.53], [3.592, 7.915, 19.342], [7.768, 1.029, 23.106], [1.047, 1.028, 21.725], [10.434, 9.776, 22.01], [10.162, 6.236, 19.921], [8.834, 4.444, 19.484], [2.351, 2.8, 19.377], [5.181, 2.778, 22.008], [7.098, 3.078, 16.911], [7.597, 2.812, 19.431], [10.074, 2.766, 19.938], [1.045, 4.529, 21.729], [1.371, 6.276, 23.547], [3.814, 6.279, 23.483], [10.123, 9.788, 19.844], [6.619, 9.78, 23.535], [7.352, 5.754, 16.565], [3.059, 9.803, 19.466], [9.016, 4.535, 21.524], [3.767, 4.533, 21.527], [9.06, 6.278, 23.488], [7.614, 6.26, 19.356], [1.047, 8.023, 21.728], [8.629, 7.455, 15.981], [5.18, 9.78, 22.011], [6.052, 6.565, 18.097], [6.144, 7.166, 12.558], [6.296, 8.03, 21.718], [5.272, 4.482, 18.109], [8.378, 6.287, 13.981], [7.128, 0.637, 15.61], [3.186, 5.187, 14.741], [2.978, 5.68, 16.423], [9.896, 8.698, 15.149], [4.016, 6.71, 17.351], [1.506, 5.73, 14.258], [6.113, 2.863, 18.464], [5.876, 4.462, 14.85], [3.457, 0.48, 13.055], [9.011, 4.634, 13.552], [4.22, 6.89, 12.682], [8.461, 3.751, 15.026], [4.366, 3.916, 14.244], [1.588, 2.705, 17.718], [6.634, 0.234, 13.756], [2.774, 1.409, 17.296], [0.024, 2.176, 17.176]]}, "structure_after_r2SCAN": {"cell_angstrom": [10.5, 10.5, 29.0], "elements": "O O O O O Si Si O O O O O O O Si O O Si O O O Si Si Si Si O O Si O O O Si O Si O O O O O O O Si O O O Si O Si O O Si Si O O Si O Si O O Si Si O O O Si O Si O O Si O Si O O O O Hf Hf O Hf Hf O O O O O O O O Hf O O Hf Hf O Hf O Hf Hf O O O Hf O Hf Hf O Hf O Hf O O O O Hf O Hf Hf O Hf O Hf O Hf O O O O O O O O O O O O O O O Hf Hf Hf O O O O O O Al O O Al Al O O Al Hg O Al Al Hg O O", "tags": "0001000011000001111000010111010011111001001001101011111011010011100111102112122122111112222121222111112112221121221212221112111222121122212121121111111111111111111", "positions_angstrom": [[8.595, 2.858, 5.453], [7.49, 2.323, 7.763], [4.572, 2.184, 8.047], [4.273, 4.164, 12.455], [8.938, 7.068, 8.704], [7.246, 3.088, 6.354], [4.482, 1.883, 6.458], [7.182, 4.684, 6.636], [1.492, 10.22, 15.094], [5.991, 0.44, 9.4], [0.291, 10.341, 8.117], [3.583, 8.041, 6.001], [9.866, 8.601, 6.411], [5.073, 6.066, 6.565], [10.054, 2.414, 6.055], [8.095, 3.738, 12.224], [2.126, 6.539, 12.586], [5.47, 1.979, 9.451], [4.315, 2.069, 10.71], [5.875, 2.416, 5.774], [7.478, 7.368, 6.603], [3.532, 6.531, 6.605], [8.811, 2.454, 8.685], [6.98, 4.371, 15.736], [6.568, 6.095, 7.139], [8.825, 3.753, 9.615], [2.128, 8.104, 10.433], [3.007, 1.104, 11.648], [2.935, 6.519, 8.125], [3.429, 4.613, 10.05], [10.207, 0.818, 5.717], [3.209, 9.513, 6.588], [2.25, 2.578, 11.641], [9.763, 8.799, 11.934], [9.664, 0.923, 14.602], [0.172, 9.732, 12.856], [8.979, 1.143, 9.591], [2.65, 5.409, 5.791], [6.499, 6.269, 8.76], [6.392, 3.222, 10.068], [4.184, 0.282, 6.213], [2.167, 3.931, 6.332], [1.172, 5.773, 10.047], [8.343, 9.506, 8.23], [10.048, 2.59, 7.665], [7.607, 6.938, 9.704], [2.565, 0.15, 10.424], [9.527, 10.202, 9.127], [7.761, 5.762, 10.793], [0.786, 3.398, 5.629], [3.531, 3.519, 11.226], [0.03, 10.061, 14.474], [9.856, 9.4, 10.443], [4.567, 8.887, 10.306], [1.318, 6.931, 11.181], [2.064, 4.099, 7.966], [3.084, 9.243, 9.8], [3.842, 2.468, 14.867], [1.741, 9.798, 5.993], [7.696, 4.106, 10.731], [8.673, 8.107, 7.435], [3.147, 9.31, 8.191], [10.374, 7.304, 11.729], [6.951, 8.223, 14.707], [7.335, 7.506, 13.318], [3.262, 2.797, 5.927], [2.335, 5.307, 9.037], [7.063, 8.407, 10.122], [6.15, 10.361, 11.819], [6.018, 9.626, 10.445], [8.276, 8.54, 12.463], [0.245, 10.005, 6.527], [3.578, 2.898, 23.339], [4.647, 2.98, 19.764], [9.672, 4.791, 17.669], [1.136, 2.898, 23.399], [8.852, 1.147, 19.3], [2.285, 4.647, 22.974], [8.786, 8.147, 21.385], [8.694, 1.91, 15.992], [10.197, 6.396, 21.875], [8.826, 9.902, 23.335], [4.652, 6.371, 19.758], [2.088, 6.421, 19.177], [1.198, 6.423, 15.825], [5.168, 8.585, 18.499], [4.619, 10.073, 16.053], [8.826, 2.902, 23.337], [6.384, 2.899, 23.392], [2.284, 1.147, 22.972], [6.065, 1.15, 21.574], [7.279, 8.294, 17.319], [7.531, 4.649, 22.966], [3.41, 4.659, 19.23], [1.136, 9.896, 23.398], [10.199, 2.899, 21.869], [8.788, 1.155, 21.381], [3.219, 0.689, 15.318], [3.409, 1.299, 19.083], [7.354, 9.946, 19.405], [2.098, 4.494, 17.395], [8.111, 0.74, 17.519], [2.285, 8.146, 22.975], [5.261, 1.253, 18.172], [0.423, 6.219, 17.967], [4.947, 6.4, 21.865], [6.061, 4.65, 21.575], [7.532, 8.148, 22.967], [0.14, 4.8, 13.546], [6.239, 10.172, 17.301], [3.538, 1.15, 21.387], [9.703, 7.742, 17.581], [6.385, 6.4, 23.39], [3.578, 9.902, 23.344], [8.527, 8.345, 19.253], [3.536, 8.153, 21.388], [3.397, 8.022, 19.192], [7.534, 1.15, 22.964], [0.813, 1.148, 21.583], [10.2, 9.897, 21.868], [9.961, 6.339, 19.774], [8.617, 4.574, 19.348], [2.14, 2.903, 19.286], [4.947, 2.899, 21.866], [6.884, 3.13, 16.772], [7.397, 2.946, 19.287], [9.881, 2.91, 19.802], [0.811, 4.65, 21.588], [1.138, 6.397, 23.405], [3.581, 6.4, 23.341], [9.911, 9.906, 19.699], [6.386, 9.9, 23.393], [7.218, 5.813, 16.483], [2.884, 9.912, 19.309], [8.782, 4.655, 21.382], [3.534, 4.653, 21.385], [8.826, 6.398, 23.346], [7.407, 6.372, 19.235], [0.813, 8.143, 21.586], [8.468, 7.522, 15.877], [4.947, 9.9, 21.869], [5.858, 6.655, 17.967], [6.086, 7.113, 12.401], [6.063, 8.15, 21.576], [5.068, 4.585, 17.959], [8.311, 6.297, 13.882], [7.016, 0.645, 15.534], [3.058, 5.182, 14.679], [2.801, 5.754, 16.328], [9.711, 8.792, 15.06], [3.824, 6.823, 17.219], [1.402, 5.73, 14.151], [5.906, 2.969, 18.333], [5.789, 4.586, 14.712], [3.364, 0.482, 13.033], [8.937, 4.639, 13.485], [4.165, 6.867, 12.614], [8.352, 3.812, 14.969], [4.28, 3.952, 14.204], [1.356, 2.795, 17.653], [6.517, 0.226, 13.703], [2.565, 1.531, 17.185], [-0.216, 2.17, 17.201]]}, "run_times": ["melt and quench of 2 cells with the learned potential PET-MAD, 64 runs (163 atoms): 2,232 to 5,127 s each on 4 vCPUs (AMD EPYC, Intel Xeon).", "r²SCAN relaxation, 123 runs (163 atoms): 96 to 1,731 s each on 16 vCPUs (AMD EPYC, Intel Xeon).", "HSE06 single point, 3 runs (163 atoms): 412 to 767 s each on 16 vCPUs (AMD EPYC, Intel Xeon)."]}